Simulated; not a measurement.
{"formula": "NiSnF6", "space_group": "R-3", "property": "electric field gradients and quadrupole couplings", "method": {"name": "r²SCAN+U (U = 2.4 eV on Ni)", "program": "our DFT code", "known_error": "In our tests on 74 crystals, none a known magnet or with a U, 83 quadrupole couplings lay typically 10% from the measured ones, but small ones can be far off, and in four salts with nearly degenerate d orbitals Fe's Mössbauer splittings were mostly 1.6 to 3 times too large."}, "notes": ["The gradients are for atoms at rest. Vzz is the tensor's principal value of largest size. A coupling is the size of eQVzz/h, for the isotope's tabulated quadrupole moment Q (Stone, IAEA, INDC(NDS)-0833, 2021).", "Spin–orbit coupling is left out, which can move the gradients at and beside Sn. In our tests it moved some heavy elements' by next to nothing, and Bi's in Bi₂Se₃ by over half.", "The gradient at Ni is less sure than the known error says. In our repeats of gradients over 0.3 × 10²¹ V/m² that passed our other checks, our DFT code's and VASP's sizes differed by over a quarter at 17 of 48 sites of Ni and 12 of 44 of Ir, against 4% of all others.", "The gradients are those of the magnetic state, whose order, uneven filling of the orbitals or slight distortion can give a site a gradient or an asymmetry that the structure's symmetry forbids. Where it makes a site's atoms differ, the largest is given. An NQR line leaves out the hyperfine field of that order, which would split it.", "The remaining notes are on the crystal's structure and ground state.", "In our tests on five chlorides and bromides, the gap in r²SCAN with a U was up to 1.5 eV too narrow. We have tested no fluoride, whose gap may be several eV too narrow.", "r²SCAN+U can choose the wrong magnetic order, or give one to a crystal that really has none."], "values": {"sites": {"Ni": {"Vzz_1e21_V_per_m2": -0.186, "asymmetry": 0.0, "Vzz_axis": "along c", "isotope": "61Ni", "quadrupole_coupling_size_MHz": 0.73, "highest_NQR_line_MHz": 0.365}, "Sn": {"Vzz_1e21_V_per_m2": -0.98, "asymmetry": 0.0}, "F": {"Vzz_1e21_V_per_m2": 13.9, "asymmetry": 0.25}}}, "structure": {"cell": {"a": 5.085, "c": 13.86}, "sites": [["Ni", "3a", 0, 0, 0], ["Sn", "3b", 0, 0, 0.5], ["F", "18f", 0.002, 0.3673, 0.2492]], "relaxed_in": "r²SCAN+U (U = 2.4 eV on Ni)", "starting_structure": "a calculated one from the Materials Project"}, "ground_state": {"method": "r²SCAN+U", "program": "our DFT code", "energy_above_hull_meV_per_atom": 0, "magnetic_order": "antiferromagnetic"}, "notes_on_the_results": {"notes": ["By Löwdin's projections, Ni's d orbitals hold 8.16 electrons, and dxy + dx²−y² − (dxz + dyz)/2 − dz² is +0.01, with z along the axis of Vzz. These counts move charge from anions to cations, so they compare only between sites with like neighbours, and to about 0.03 electron. A positive imbalance makes Vzz more positive, but uneven p orbitals, which aren't counted, often outweigh it."]}, "run_times": {"this_property": ["Our DFT code, r²SCAN+U single point with electric field gradients (16 atoms, 256 k-points, spin-polarised): 15 s on 16 vCPUs (Intel Xeon).", "Our DFT code, r²SCAN+U single point (16 atoms, 256 k-points, spin-polarised): 16 s on 16 vCPUs (Intel Xeon).", "Together these used 8.3 vCPU-minutes."]}}